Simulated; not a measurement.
{"formula": "Bi4(BO3)4(O2)", "space_group": "P-1", "property": "Bader charges", "method": {"name": "r²SCAN, with Bader's analysis of the density", "program": "our DFT code", "known_error": "In our tests on over 100 crystals, our DFT code's and VASP's mean charges of an element differed by 0.01 e in the median, and by about 0.3 e at most, in perchlorates, where our DFT code's match a calculation with all the electrons."}, "notes": ["Sites are numbered by element in the order of the structure's list, and are given only where an element's atoms differ by 0.05 e or more.", "A Bader charge is not an oxidation state: in a salt it's usually smaller, and in an alloy it also counts how the atoms share the space.", "Our own script averages the atoms' charges, and gives any maximum of the density on a bond between two like atoms of a non-metal or metalloid to those atoms.", "The values leave out spin–orbit coupling.", "The remaining notes are on the crystal's structure and ground state.", "Where the moments lie on non-metals, the gap in r²SCAN can be far narrower than a hybrid functional's.", "r²SCAN can choose the wrong magnetic order, or give one to a crystal that really has none."], "caution": "The crystal's structure or ground state is in some doubt; see the notes after the results.", "values": {"mean_charges_e": {"Bi": 2.02, "B": 2.41, "O": -1.26}, "charges_of_unlike_sites_e": {"O1": -1.45, "O2": -0.01, "O3": -1.51, "O4": -1.47, "O5": -1.49, "O6": -1.49, "O7": -1.44}, "mean_basin_volumes_Å3": {"Bi": 20.4, "B": 1.6, "O": 15.8}}, "structure": {"cell": {"a": 5.241, "b": 8.152, "c": 8.542, "alpha": 116.65, "beta": 95.38, "gamma": 92.67}, "sites": [["Bi", "2i", 0.1376, 0.198, 0.4415], ["Bi", "2i", 0.2867, 0.532, 0.1728], ["B", "2i", 0.1698, 0.2504, 0.8444], ["B", "2i", 0.3603, 0.6226, 0.6487], ["O", "2i", -0.0106, 0.3196, 0.9592], ["O", "2i", 0.0799, 0.9729, 0.9503], ["O", "2i", 0.1032, 0.134, 0.6696], ["O", "2i", 0.24, 0.7232, 0.5755], ["O", "2i", 0.2417, 0.4748, 0.6639], ["O", "2i", 0.3802, 0.3333, 0.2927], ["O", "2i", 0.4189, 0.3221, 0.9264]], "relaxed_in": "r²SCAN", "starting_structure": "a calculated one from the Alexandria database"}, "ground_state": {"method": "r²SCAN", "program": "our DFT code", "energy_above_hull_meV_per_atom": 90, "magnetic_order": "ferromagnetic", "kind_of_order_is_decided_in_this_method": false}, "notes_on_the_results": {"notes": ["The basins leave out 4% of the cell, where the density is under 0.001 electrons per bohr³.", "The remaining notes are on the crystal's structure and ground state.", "The magnetic order is undecided, since the lowest states are too close to rank with confidence.", "The gap depends on the order: in r²SCAN and on the same k-points, another state, with opposed spins and no net moment, has a gap that is 0.07 eV wider."]}, "run_times": {"this_property": ["Our DFT code, r²SCAN single point with Bader charges (22 atoms, 160 k-points, spin-polarised): 65 s on 16 vCPUs (AMD EPYC)."]}}